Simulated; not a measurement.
{"formula": "Ti4Ga3Al", "space_group": "Pmmm", "property": "phonon-limited electrical resistivity", "method": {"name": "Harmonic phonons and their coupling to the electrons by linear response in r²SCAN, without spin–orbit coupling, and then the Boltzmann equation, whose result our own script scales to the converged plasma energy", "program": "dft", "known_error": "In our tests it gave 0.35 to 1.6 times the measured resistivities of 37 compounds, and typically 0.85 times."}, "notes": ["Ga and Al are ordered here on sites with like surroundings, over which a real sample may mix them at random. The resistivity is the ordered model's. Scattering by disorder is left out, and can far outweigh the phonons', so the disordered alloy's may be many times higher.", "The mesh of phonons stands for a supercell 11 Å wide. The electrons' smearing of 0.4 eV, with which the phonons were calculated, can hide a weak charge-density wave. For the sums over the Fermi surface, the phonons and their coupling were interpolated onto a much denser mesh.", "The resistivity that is given without an axis is the inverse of the conductivity's mean over directions, the mean free path is a mean too, and the plasma energy a root mean square.", "The mean free path isn't scaled to the converged plasma energy, and its convergence with the mesh for the Fermi surface wasn't checked. With an eighth of the points on the mesh for the Fermi surface, the resistivity comes out within 1%, and the wire's differs by under 1%. The full mesh's density of states is within 3% of the converged one. The phonons' own mesh wasn't refined. At q = (0, 0, 0.5), q = (0, 0.5, 0.5), q = (0.5, 0, 0.5) and q = (0.5, 0.5, 0.5) in the reciprocal axes of the cell that is given, where a distortion would double the primitive cell, the phonons are merely interpolated, so an instability there could be missed.", "Spin fluctuations are left out, and if they are strong here they would add to the resistivity.", "In our tests on 20 superconductors, λ in r²SCAN was typically 1.5 times the value inferred from experiment."], "values": {"resistivity_300K_microohm_cm": 16, "resistivity_by_axis_300K_microohm_cm": {"a": 13, "b": 28, "c": 14}, "resistivity_rise_300K_percent_per_K": 0.38, "resistivity_77K_microohm_cm": 2.0, "resistivity_of_8nm_wire_along_best_of_three_axes_300K_microohm_cm": 25, "current_weighted_mean_free_path_300K_nm": 6.7, "drude_lifetime_300K_fs": 13, "electronic_thermal_conductivity_by_wiedemann_franz_300K_W_per_m_K": 45, "plasma_energy_eV": 4.9, "plasma_energy_by_axis_eV": {"a": 5.2, "b": 4.3, "c": 5.0}, "root_mean_square_fermi_speed_1e6_m_per_s": 0.47, "states_of_both_spins_at_fermi_level_per_eV_per_atom": 0.64, "electron_phonon_coupling_lambda": 0.34, "transport_electron_phonon_coupling": 0.37, "phonon_energy_below_which_half_of_the_transport_coupling_lies_meV": 22, "phonon_energy_below_which_half_of_the_resistivity_at_77K_lies_meV": 16}, "structure": {"cell": {"a": 3.952, "b": 3.983, "c": 7.913}, "sites": [["Ti", "1a", 0, 0, 0], ["Ti", "1c", 0, 0, 0.5], ["Ti", "2s", 0.5, 0, 0.2473], ["Ga", "1f", 0.5, 0.5, 0], ["Ga", "2r", 0, 0.5, 0.2534], ["Al", "1h", 0.5, 0.5, 0.5]], "relaxed_in": "r²SCAN", "starting_structure": "a guess, made by putting other elements into another crystal's structure, and relaxing or resizing it with learned potentials"}, "ground_state": {"method": "r²SCAN", "program": "dft", "energy_above_hull_meV_per_atom": 4, "magnetic_order": "none"}, "notes_on_the_results": {"notes": ["In μΩ cm, the resistivity is 1207 times the transport coupling, λ_tr, over the square of the plasma energy in eV, times 0.93 for how fully 300 K excites the phonons, and times 0.93 for the rest: the current favours the states that scatter least, and the bands change within kT of the Fermi level. The rise with temperature and the value at 77 K are by Ziman's formula, which at 77 K lay 10 to 80% above the full Boltzmann equation in our tests.", "The wire is a square one along a, the best of three directions at right angles, whose walls scatter every electron diffusely. Wires in other directions may differ: in our two tests on cubic metals, they gave up to 7% more in NiAl, and about twice as much in ReO₃."]}, "run_times": {"this_property": ["r²SCAN single point, 2 runs (8 atoms): 12 s (64 k-points) and 20 s (700 k-points) on 4 vCPUs (Intel Xeon).", "r²SCAN relaxation (8 atoms, 294 k-points, 2 steps): 5 s on 16 vCPUs (Intel Xeon).", "r²SCAN DFPT electron–phonon coupling with its ground state, Boltzmann resistivity and Eliashberg equations (8 atoms, 216 k-points, 8-point q-mesh, 4,096-point fine k- and q-mesh): 33 min on 60 vCPUs (Intel Xeon).", "Together these used 33 vCPU-hours."]}}